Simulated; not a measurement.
{"formula": "MoTe2", "space_group": "P-6m2", "property": "electronic permittivity and Born charges", "method": {"name": "HSE06 perturbation theory, with the ions held, on the structure from r²SCAN+rVV10", "program": "dft", "known_error": "In our tests of HSE06 on 19 crystals without moments, the electronic permittivity was typically 2% from the measured one, and at worst 35% too low."}, "notes": ["The indices and the reflectance, at normal incidence, hold well below the gap and above the vibrations, and the polarisability is by Clausius and Mossotti's relation. A single permittivity is a mean over directions, and the single index and the reflectance follow from the mean electronic permittivity. The principal indices are listed lowest first, and the birefringence is their spread.", "Tensors have x along a and y in the plane of a and b, and a Born tensor is that of the atom at its site's listed position, with a row for each direction of the field.", "The structure's stability wasn't tested in HSE06.", "The values leave out spin–orbit coupling.", "The remaining notes are on the crystal's structure and ground state.", "Without spin–orbit coupling, a narrow gap in r²SCAN+rVV10 of a compound of Sb, Te, Hg or Tl can be too wide as well as too narrow.", "With spin–orbit coupling a gap in r²SCAN+rVV10 is usually too narrow, so it needn't be nearer the real one than the gap without."], "caution": "Some of these results are doubtful; see the notes after them.", "structure": {"cell": {"a": 3.537, "c": 7.83}, "sites": [["Mo", "1a", 0, 0, 0], ["Te", "2h", "1/3", "2/3", 0.2294]], "relaxed_in": "r²SCAN+rVV10", "starting_structure": "a calculated one from the Alexandria database"}, "values": {"electronic_permittivity": 12.5, "refractive_index": 3.54, "principal_refractive_indices": [2.237, 4.039, 4.039], "birefringence": 1.801, "reflectance_below_the_gap": 0.313, "electronic_polarisability_Å3_per_formula_unit": 16.1, "electronic_permittivity_tensor": [[16.3, 0, 0], [0, 16.3, 0], [0, 0, 5.01]], "born_charges_e": [{"site": "Mo", "mean": -2.45, "tensor": [[-3.27, 0, 0], [0, -3.27, 0], [0, 0, -0.81]]}, {"site": "Te", "mean": 1.22, "tensor": [[1.63, 0, 0], [0, 1.63, 0], [0, 0, 0.4]]}]}, "measured": ["Measured on MoTe2 (2H, P63/mmc): electronic permittivity 20.3 (in the basal plane, infrared reflectivity).", "Measured on MoTe2 (2H, P63/mmc): refractive index 4.9 (single crystal, in the basal plane, 77 K, long-wavelength limit, n-type).", "Measured on MoTe2 (2H, P63/mmc): refractive index 3.3 (at 1550 nm, along c, spectroscopic ellipsometry).", "Measured on MoTe2 (P63/mmc): size of the birefringence 1.54 (roughly, negative, for light of 1,550 nm, by spectroscopic ellipsometry, on exfoliated multilayer flakes)."], "ground_state": {"method": "r²SCAN+rVV10", "program": "dft", "energy_above_hull_meV_per_atom": 34, "magnetic_order": "none"}, "notes_on_the_results": {"notes": ["Where the gap without exact exchange is narrow or closed, as it is here, HSE06's electronic permittivity can be far off.", "The remaining notes are on the crystal's structure and ground state.", "In a separate calculation of its elastic constants at 0 K, a strain lowered the structure's energy, so it came out mechanically unstable. These values are for it undistorted.", "The crystal lies 34 meV per atom above another structure of this formula, a measured one (COD 9009147) in space group P6_3/mmc."]}, "run_times": {"this_property": ["HSE06 single point (3 atoms, 108 k-points): 11 s on 16 vCPUs (AMD EPYC).", "HSE06 DFPT permittivity and Born charges with their ground state (3 atoms, 108 k-points, 1,176-point k-mesh for the field's response in a reduced basis, 2,592-point k-mesh for the sum of the electric susceptibility, 32-point k-mesh for the exact exchange in that response): 5.5 min on 16 vCPUs (AMD EPYC).", "Together these used 91 vCPU-minutes."]}}